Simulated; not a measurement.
{"formula": "RhPt2", "space_group": "Immm", "property": "Bader charges", "method": {"name": "r²SCAN, with Bader's analysis of the density", "program": "our DFT code", "known_error": "In our tests on over 100 crystals, our DFT code's and VASP's mean charges of an element differed by 0.01 e in the median, and by about 0.3 e at most, in perchlorates, where our DFT code's match a calculation with all the electrons."}, "notes": ["A Bader charge is not an oxidation state: in a salt it's usually smaller, and in an alloy it also counts how the atoms share the space.", "Our own script averages the atoms' charges, and gives any maximum of the density on a bond between two like atoms of a non-metal or metalloid to those atoms.", "Electrons between the atoms, as in an electride, count as an atom's unless the density has a maximum there.", "The values leave out spin–orbit coupling.", "The remaining notes are on the crystal's structure and ground state.", "The magnetic orders were compared without spin–orbit coupling, which is strong on Rh, and can change which is lowest.", "r²SCAN can give a metal moments that are too large, or that the real one lacks, and can choose the wrong order."], "structure": {"cell": {"a": 2.757, "b": 3.919, "c": 8.287}, "sites": [["Rh", "2a", 0, 0, 0], ["Pt", "4i", 0, 0, 0.3351]], "relaxed_in": "r²SCAN", "starting_structure": "a calculated one from the Alexandria database"}, "values": {"mean_charges_e": {"Rh": 0.27, "Pt": -0.14}, "mean_basin_volumes_Å3": {"Rh": 13.5, "Pt": 15.6}}, "ground_state": {"method": "r²SCAN", "program": "our DFT code", "energy_above_hull_meV_per_atom": 0, "magnetic_order": "ferromagnetic"}, "run_times": {"this_property": ["Our DFT code, r²SCAN single point with Bader charges (3 atoms, 4,608 k-points, spin-polarised): 24 s on 16 vCPUs (AMD EPYC)."]}}